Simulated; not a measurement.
{"formula": "PbB5O7F3", "space_group": "Cmc2_1", "property": "band gap", "method": {"name": "HSE06, without phonons or spin–orbit coupling, but for the values that name the coupling", "program": "dft", "known_error": "In our tests on ten halides of Tl or Pb, HSE06 without spin–orbit coupling missed the measured gap by 0.3 eV on average, either way."}, "notes": ["HSE06's band edges were sought on its k-mesh, at points where the ground state's bands lie at or near their edges, and where its own levels pointed to a narrower gap. So a place that symmetry doesn't fix is usually taken from those bands, and is only rough.", "The change that spin–orbit coupling makes to the gap is from HSE06 made self-consistent with it.", "In our tests on five halides of Tl or Pb, HSE06's gap with the coupling was 0.4 to 1.0 eV narrower than the measured one.", "Coordinates of k are in the reciprocal axes of the conventional cell."], "values": {"band_gap_eV": 7.18, "gap_type": "indirect", "valence_top_at": "near k = (0.67, 0, 0)", "conduction_bottom_at": "near k = (0, 0.42, 0.37)", "least_direct_gap_eV": 7.37, "least_direct_gap_at": "near k = (0.59, 0.32, 0)", "band_gap_with_spin_orbit_eV": 6.21, "least_direct_gap_with_spin_orbit_eV": 6.28}, "structure": {"cell": {"a": 10.05, "b": 8.762, "c": 8.091}, "sites": [["Pb", "4a", 0, 0.232, 0], ["B", "4a", 0, 0.178, 0.3879], ["B", "8b", 0.1354, 0.3586, 0.5794], ["B", "8b", 0.2327, 0.2386, 0.3241], ["O", "4a", 0, 0.3136, 0.503], ["O", "8b", 0.1142, 0.1751, 0.2805], ["O", "8b", 0.1526, 0.2816, 0.7363], ["O", "8b", 0.2417, 0.3223, 0.4657], ["F", "4a", 0, 0.0471, 0.4931], ["F", "8b", 0.1327, 0.4819, 0.1036]], "relaxed_in": "r²SCAN", "starting_structure": "a measured one from the Crystallography Open Database"}, "ground_state": {"method": "r²SCAN", "program": "dft", "energy_above_hull_meV_per_atom": 0, "band_gap_eV": 6.25, "band_gap_with_spin_orbit_eV": 5.29, "magnetic_order": "none"}, "run_times": {"this_property": ["HSE06 single point with band energies, 2 runs (32 atoms): 44 s (16 k-points, bands at 5 k-points) and 70 s (3×3×3 k-mesh, bands at 8 k-points) on 16 vCPUs (AMD EPYC).", "HSE06+SOC single point with band energies (32 atoms, 16 k-points, bands at 5 k-points): 3.3 min on 32 vCPUs (AMD EPYC).", "Together these used 2.2 vCPU-hours."]}}